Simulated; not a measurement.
{"formula": "AgZn2BO4", "space_group": "I-42m", "property": "Pockels effect", "method": {"name": "r²SCAN perturbation theory for χ⁽²⁾, the Raman tensors, the Born charges and the vibrations at Γ, in a clamped cell at 0 K and at low optical frequency", "program": "The DFT code, with our own scripts for combining those by Veithen, Gonze and Ghosez's formula", "known_error": "In our tests on three crystals whose gaps in r²SCAN are under 1.5 eV, CdSe's r was 0.9 times the measured one, GaAs's 1.4 times, and CuCl's had the wrong sign."}, "notes": ["r is in Voigt's notation, with x, y and z along a, b and c. Symmetry gives the entries that aren't listed, and all change sign in the inverted crystal.", "Each largest value is over all polarisations of the light and directions of the field. The field's sense, which isn't given, is the one that makes r positive, and its parts' signs follow that.", "A field E changes the refractive index n by −n³rE/2.", "r²SCAN can make the gap of an oxide of Zn far too narrow and the electrons' response too large, as in our tests it made ZnO's d₃₃ three times what Zu et al. (arXiv:2304.14532) measured.", "The remaining notes are on the crystal's structure and ground state.", "r²SCAN puts Cu's and Ag's filled d levels too high, so such a compound's gap is typically 0.8 to 1.5 eV too narrow, and can close."], "values": {"largest_r_pm_per_V": 2.44, "largest_n3r_pm_per_V": 21.9, "largest_n3r_over_the_permittivity_along_the_field_pm_per_V": 2.14, "of_the_largest_r": {"light_polarised": "at θ = 57° from z and φ = 45° from x", "field": "at θ = 50° from z and φ = 45° from x", "electrons_part_pm_per_V": 1.64, "ions_part_pm_per_V": 0.8, "clamped_permittivity_along_the_field": 10.4, "vibrations_that_give_most": [{"frequency_cm-1": 851, "part_pm_per_V": 0.21, "kinetic_energy": "83% on B and 17% on O"}, {"frequency_cm-1": 869, "part_pm_per_V": 0.2, "kinetic_energy": "83% on B and 17% on O"}, {"frequency_cm-1": 288, "part_pm_per_V": 0.16, "kinetic_energy": "77% on O and 12% on Ag"}]}, "of_the_largest_n3r_over_the_permittivity": {"light_polarised": "at θ = 54° from z and φ = 45° from x", "field": "at θ = 63° from z and φ = 45° from x", "refractive_index": 2.074, "r_pm_per_V": 2.4, "electrons_part_pm_per_V": 1.64, "ions_part_pm_per_V": 0.76, "clamped_permittivity_along_the_field": 9.98, "vibrations_that_give_most": [{"frequency_cm-1": 869, "part_pm_per_V": 0.25, "kinetic_energy": "83% on B and 17% on O"}, {"frequency_cm-1": 288, "part_pm_per_V": 0.2, "kinetic_energy": "77% on O and 12% on Ag"}]}, "r_pm_per_V": {"r63": -2.22, "r41": -2.05}, "electrons_parts_pm_per_V": {"r63": -1.38, "r41": -1.45}, "ions_parts_pm_per_V": {"r63": -0.84, "r41": -0.6}, "refractive_indices_for_light_polarised": {"across c": 2.092, "along c": 2.041}}, "structure": {"cell": {"a": 4.756, "c": 7.341}, "sites": [["Ag", "2a", 0, 0, 0], ["Zn", "4d", 0, 0.5, 0.25], ["B", "2b", 0, 0, 0.5], ["O", "8i", 0.1784, 0.1784, 0.3807]], "relaxed_in": "r²SCAN", "starting_structure": "a calculated one from the Alexandria database"}, "ground_state": {"method": "r²SCAN", "program": "dft", "energy_above_hull_meV_per_atom": 45, "magnetic_order": "none"}, "notes_on_the_results": {"notes": ["The electrons' response keeps r²SCAN's own gap, which is about 1.0 eV on its k-mesh, though a mesh can miss the band edges. The cell is clamped, as above its acoustic resonances, so the part that a piezoelectric strain adds is left out.", "The product n³r is largest for about the same light and field as r."]}, "run_times": {"this_property": ["r²SCAN DFPT Raman tensors and χ⁽²⁾ with their ground state (8 atoms, 5×5×5 k-mesh, 7×7×7 k-mesh for the density and further k-points of its own for the field's response): 48 s on 16 vCPUs (AMD EPYC).", "r²SCAN DFPT Γ-point phonons, permittivity and Born charges with their ground state (8 atoms, 200 k-points, further k-points of its own for the field's response): 80 s on 4 vCPUs (Intel Xeon Platinum 8259CL).", "Together these used 18 vCPU-minutes."]}}